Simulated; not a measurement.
{"formula": "Ba2Ir2Zn", "space_group": "Immm", "property": "magnetic moments under pressure", "method": {"name": "r²SCAN, from cells of slightly less and more volume with the shape and atoms relaxed, at 0 K", "program": "dft", "known_error": "In our tests of r²SCAN on three strongly magnetic metals, the net moment's fall with pressure was within 12% of the measured one in two of them, but three times too small in YFe₂, and in 29 crystals whose d ln m/d ln V was 1 or more, another meta-GGA found no magnetic order in half, and typically differed by a factor of two in the rest."}, "notes": ["The values leave out spin–orbit coupling.", "The remaining notes are on the crystal's structure and ground state.", "The magnetic orders were compared without spin–orbit coupling, which is strong on Ir, and can change which is lowest."], "caution": "The crystal's structure or ground state is in some doubt; see the notes after the results.", "structure": {"cell": {"a": 4.538, "b": 5.27, "c": 10.456}, "sites": [["Ba", "4i", 0, 0, 0.3096], ["Ir", "4g", 0, 0.2554, 0], ["Zn", "2b", 0, 0.5, 0.5]], "relaxed_in": "r²SCAN", "starting_structure": "a calculated one from the Alexandria database"}, "values": {"log_moment_slope_with_log_volume": 1.0, "hydrostatic_bulk_modulus_GPa": 63.1}, "ground_state": {"method": "r²SCAN", "program": "dft", "energy_above_hull_meV_per_atom": 83, "magnetic_order": "antiferromagnetic", "kind_of_order_is_decided_in_this_method": false}, "notes_on_the_results": {"notes": ["With 2% less and more volume (steps of 0.02 in ln V), and the shape and atoms relaxed, in the same magnetic order, the pressure changes by +1.35 and −1.18 GPa, which is a bulk modulus of 63.1 GPa. Each 1% of volume changes a by 0.27%, b by 0.11% and c by 0.62%.", "The integral of the spin density's size, which is 0.23 μB per atom, changes by −2.03% when squeezed and by +1.97% when stretched, so d ln m/d ln V is 1.00.", "The remaining notes are on the crystal's structure and ground state.", "The magnetic order is undecided, since the lowest states are too close to rank with confidence. DFT often gives a metal weak moments that the real one lacks, so this one's may not be real."]}, "run_times": {"this_property": ["r²SCAN relaxation in a fixed cell, 8 runs (10 atoms, 360 k-points, spin-polarised): from 17 s (1 step) to 28 s (2 steps) on 16 vCPUs, summing to 3.2 min."]}}